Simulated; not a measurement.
{"property": "formation energy and charge levels of a defect in a 2D semiconductor or insulator", "host": "monolayer WS₂ (2H) under 4% biaxial tension", "formula": "WS2", "defect": "an interstitial of S inside the layer", "symbol": "S_i", "series": ["Interstitials in monolayer WS₂ under 4% biaxial tension, with what is put in changing", "S_i in monolayer WS₂, with the biaxial strain changing"], "method": "Plane-wave PAW DFT in our DFT code, on a free-standing monolayer that repeats only in its plane, with no symmetry and no vibrations. r²SCAN+rVV10 made 97 rough relaxations in a cell of 48 sites at one k-point, from different sites, remade bonds, random moves and net spins, and from the lowest neutral shapes among 120 relaxations in the learned potential PET-MAD and in another. r²SCAN+rVV10 relaxed the lowest few at each charge in the main cell of 108 sites at Γ, and HSE06, which has no dispersion here, relaxed the lowest few of those, and each charge's shape at the next. r²SCAN+rVV10 also tried HSE06's lowest. rev-vdW-DF2 relaxed only r²SCAN+rVV10's lowest, or failing that HSE06's. Each of these three functionals has its own lattice, which is strained and held. Forces were brought under 0.025 eV/Å. The charges from −2 to +2 were tried. The screened hybrid is a single point on HSE06's structure. It is r²SCAN with a share of exact exchange that follows the sheet's calculated screening, from 6% at short range to 100% at long range. Spin–orbit coupling is only in the values that name it, which are single points with any moment along the normal. Each listed charge's lowest state in the main cell was tested by our DFT code's search for lower electronic states. A charged cell is corrected to a lone defect by our own form of the dielectric-slab correction (after Komsa and others, Phys. Rev. X 4, 031044), with r²SCAN+rVV10's static polarisabilities and the far atoms' potentials.", "lab_check_and_known_error": "This kind missed its lab check for levels, sites and ionisation energies, and passed it for the type of doping. The levels were measured by tunnelling in Mo and W dichalcogenides on substrates, while these sheets are free, and are themselves uncertain by 0.1 to 0.35 eV. With spin–orbit shifts added, HSE06's one-electron levels missed 21 measured depths by 0.30 eV on average (14% of the gap, against a mark of 10%), mostly by being shallower, and ordered 87% of clearly different pairs rightly. Its charge transition levels missed 12 by 0.29 eV (15%), the screened hybrid's by 0.27 (14%), and both ordered only 55% rightly. HSE06 had the measured type of doping in 24 of 26 cases, and the site, shape or spin in 10 of 14, some of them measured on thicker crystals, and two hosts' ionisation energies missed by 3% on average. Before doubtful measurements were set aside those were 25 of 29, 10 of 15 and, for three hosts, 6%. No formation energy was checked against a measurement. In r²SCAN+rVV10, and mostly in Mo and W dichalcogenides, a cell about twice as large moved formation energies and levels by 0.02 eV on average (under 1% of the mean energy or gap), though a shallow carrier's can move by 0.2. In that functional VASP repeated 49 formation energies to 0.02 eV on average (0.7% of their mean size), and 99 levels to under 0.01 eV (0.3% of the gap). In 59 cases from across this kind, a search with three times the starts found an HSE06 state that was over 0.1 eV lower (4% of a typical gap) at 10 of 195 charges, by up to 0.85 eV, though at none in a Mo or W dichalcogenide.", "definitions": "A defect counts as named while its guests stay near their sites and no other atom leaves its own by most of a bond. Other defects of the same atoms, such as swaps, weren't searched in full. Charge transition levels are thermodynamic, between the lowest shapes and spins found at each charge, and include the weakly screened energy of charging a sheet in vacuum. Of the band gaps, only the screened hybrid's and G₀W₀'s have that energy too, so a level just beyond another method's edge (a negative depth) can be inside a free sheet's gap. The screened hybrid's depths can be a few tenths of an eV too large, as its gap is mostly wider than G₀W₀'s and lacks spin–orbit coupling. A substrate or a dielectric would narrow the gap, and make donors and acceptors shallower. A carrier spreads over the cell if its mean weight on the outer half of the atoms is over 60% of that on all. A charge that is only such a carrier isn't counted, and a method that doesn't hold a charge has no value for its levels. A defect that is positive at mid-gap acts as a donor, and one that is negative as an acceptor, while a neutral one may still be a deep trap. There two charges are given where a level lies within 0.1 eV, and a neutral defect's spread carrier counts as given up. The screening length is 2π times the in-plane polarisability. One-electron levels are Kohn–Sham eigenvalues above that method's valence band, aligned by the far atoms with no charge correction. They're among the ten bands on either side of the last filled one, less those that spread over the cell. Without spin or spin–orbit coupling each holds two electrons. HSE06's solid reservoirs have r²SCAN+rVV10's cells, which are scaled to its own minimum unless they hold layers, chains or molecules. In a limit that is rich in one of the host's elements, the monolayer sets the other's, and no further compound is considered. A method in which the monolayer is unstable against its elements has no such limits. Heights count from the bent sheet, and nearest atoms are in Å from the defect's middle, with z along the normal. Moments are Hirshfeld's. A small v is a vacancy.", "notes": ["In HSE06 and r²SCAN+rVV10 neutral S_i is metastable, since the same atoms are lower as another defect, which is described at the end. No barrier between them was calculated, and no other neutral value is of that form.", "S_i(-2) fits the model of its charge poorly, so its correction is less sure.", "In HSE06 the level to the charge +2 lies well inside the valence band, and isn't listed.", "This interstitial is highly metastable, and pushes one of the host's atoms off its site at only some charges. Each form is the lowest that stayed inside the sheet, so its levels and its stable and mid-gap charges may join different centres, and depend on which forms count.", "In HSE06 the charge +1 is stable over less than 0.15 eV, which is within the method's error."], "host_values": {"lattice_constants_Å": {"HSE06": [3.285], "r²SCAN+rVV10": [3.297], "rev-vdW-DF2": [3.3]}, "bonds_in_HSE06_Å": {"W–S": [2.43]}, "band_gap_eV": {"HSE06": 1.38, "screened hybrid": 1.91, "r²SCAN+rVV10": 1.02, "rev-vdW-DF2": 1.01, "r²SCAN+rVV10 with spin–orbit coupling": 0.99}, "valence_band_from_the_vacuum_eV": {"HSE06": -5.89, "screened hybrid": -6.17, "r²SCAN+rVV10": -5.69, "rev-vdW-DF2": -5.74, "r²SCAN+rVV10 with spin–orbit coupling": -5.67}, "static_screening_length_in_r²SCAN+rVV10_Å": 41.2, "formation_energy_eV_per_formula_unit": {"HSE06": -2.58, "r²SCAN+rVV10": -2.39, "rev-vdW-DF2": -2.34}}, "formation_energy_when_neutral_eV": {"caution": "Some of these results are doubtful; see the notes after them.", "from α-S": {"HSE06": 4.8, "r²SCAN+rVV10": 4.67, "rev-vdW-DF2": 4.41}, "W-rich": {"HSE06": 6.09, "r²SCAN+rVV10": 5.87, "rev-vdW-DF2": 5.58}, "S-rich": {"HSE06": 4.8, "r²SCAN+rVV10": 4.67, "rev-vdW-DF2": 4.41}, "notes_on_the_results": {"caution": ["At the charge 0 the same atoms were 3.6 eV lower as another defect, in HSE06, which isn't counted."]}}, "energy_released_as_the_free_neutral_atom_joins_the_sheet_eV": {"HSE06": -1.97, "r²SCAN+rVV10": -1.6, "rev-vdW-DF2": -1.26}, "charge_with_the_Fermi_level_at_mid_gap": {"HSE06": "0", "screened hybrid": "0", "r²SCAN+rVV10": "0", "rev-vdW-DF2": "0"}, "charges_stable_within_the_gap": {"HSE06": [1, 0], "screened hybrid": [1, 0]}, "charge_transition_levels": [{"transition": "(+1/0)", "caution": "Some of these results are doubtful; see the notes after them.", "from_the_vacuum_eV": {"HSE06": -5.87, "screened hybrid": -5.84, "r²SCAN+rVV10": -5.85, "rev-vdW-DF2": -5.96, "r²SCAN+rVV10 with spin–orbit coupling": -5.85}, "above_the_valence_band_eV": {"HSE06": 0.02, "screened hybrid": 0.33, "r²SCAN+rVV10": -0.16, "rev-vdW-DF2": -0.23, "r²SCAN+rVV10 with spin–orbit coupling": -0.17}, "below_the_conduction_band_eV": {"HSE06": 1.36, "screened hybrid": 1.58, "r²SCAN+rVV10": 1.18, "rev-vdW-DF2": 1.23, "r²SCAN+rVV10 with spin–orbit coupling": 1.16}, "notes_on_the_results": {"caution": ["At the charge +1 the same atoms were 2.1 eV lower as another defect, in r²SCAN+rVV10's rough search, which isn't counted. At the charge 0 the same atoms were 3.6 eV lower as another defect, in HSE06, which isn't counted."]}}, {"transition": "(0/-1)", "caution": "Some of these results are doubtful; see the notes after them.", "from_the_vacuum_eV": {"HSE06": -4.02, "screened hybrid": -4.09, "r²SCAN+rVV10": -4.16, "rev-vdW-DF2": -4.17, "r²SCAN+rVV10 with spin–orbit coupling": -4.17}, "above_the_valence_band_eV": {"HSE06": 1.87, "screened hybrid": 2.08, "r²SCAN+rVV10": 1.53, "rev-vdW-DF2": 1.57, "r²SCAN+rVV10 with spin–orbit coupling": 1.5}, "below_the_conduction_band_eV": {"HSE06": -0.49, "screened hybrid": -0.17, "r²SCAN+rVV10": -0.52, "rev-vdW-DF2": -0.56, "r²SCAN+rVV10 with spin–orbit coupling": -0.51}, "notes_on_the_results": {"caution": ["At the charge -1 the carrier is lower when spread over the cell in HSE06 and r²SCAN+rVV10, where a higher state that holds it is counted. At the charge 0 the same atoms were 3.6 eV lower as another defect, in HSE06, which isn't counted. At the charge -1 the same atoms were 2.7 eV lower as another defect, in r²SCAN+rVV10's rough search, which isn't counted. In HSE06 the charge -1 is never the lowest (negative U)."]}}, {"transition": "(0/-2)", "caution": "Some of these results are doubtful; see the notes after them.", "from_the_vacuum_eV": {"HSE06": -4.03, "screened hybrid": -4.07, "r²SCAN+rVV10": -4.09, "rev-vdW-DF2": -4.15, "r²SCAN+rVV10 with spin–orbit coupling": -4.1}, "above_the_valence_band_eV": {"HSE06": 1.86, "screened hybrid": 2.1, "r²SCAN+rVV10": 1.6, "rev-vdW-DF2": 1.59, "r²SCAN+rVV10 with spin–orbit coupling": 1.58}, "below_the_conduction_band_eV": {"HSE06": -0.48, "screened hybrid": -0.19, "r²SCAN+rVV10": -0.58, "rev-vdW-DF2": -0.58, "r²SCAN+rVV10 with spin–orbit coupling": -0.59}, "notes_on_the_results": {"caution": ["At the charge 0 the same atoms were 3.6 eV lower as another defect, in HSE06, which isn't counted."]}}], "agreement_of_the_methods": "HSE06, r²SCAN+rVV10 and rev-vdW-DF2 agree on the sign of the formation energy from the elements, and span 0.39 eV, or 8% of the largest. HSE06, screened hybrid, r²SCAN+rVV10 and rev-vdW-DF2 agree on its charge at mid-gap. From the vacuum, the 4 functionals' (+1/0) levels span 0.12 eV, or 9% of HSE06's gap. From the vacuum, the 4 functionals' (0/-1) levels span 0.15 eV, or 11% of HSE06's gap. From the vacuum, the 4 functionals' (0/-2) levels span 0.12 eV, or 9% of HSE06's gap.", "states": [{"charge": 1, "method": "HSE06", "net_spin_μB": 1, "structure": "One S lies 0.46 Å from the sheet's middle plane, in a hollow, with 3 W at 2.24 Å and 3 S at 2.47 Å.", "largest_moments_μB": ["S 0.33", "S 0.14", "S 0.14", "S 0.14"], "Bader_charges_e": ["S -0.52"], "one_electron_levels_in_the_gap_eV": {"HSE06": ["1.03: down, empty, 82% on S, 18% on W"], "r²SCAN+rVV10 with spin–orbit coupling": ["0.57: empty"]}, "charge_correction_eV": 0.74, "nearest_atoms": ["S 0.00 0.00 0.57", "W 1.91 -1.10 0.16", "W 0.00 2.21 0.16", "W -1.91 -1.10 0.16", "S 1.91 1.10 1.69", "S -1.91 1.10 1.69", "S 0.00 -2.21 1.69", "S 1.71 0.99 -1.34", "S -1.71 0.99 -1.34", "S 0.00 -1.97 -1.34"]}, {"charge": 0, "method": "HSE06", "net_spin_μB": 0, "structure": "One S lies 0.92 Å from the sheet's middle plane, in a hollow, with 3 W at 2.30 Å and 3 S at 2.43 Å. The sheet bends by 0.2 Å across the cell.", "Bader_charges_e": ["S -0.59"], "one_electron_levels_in_the_gap_eV": {"HSE06": ["0.05: filled, 52% on W, 48% on S"], "r²SCAN+rVV10 with spin–orbit coupling": ["0.05 (×2): filled"]}, "nearest_atoms": ["S 0.00 0.00 1.12", "W 1.87 -1.08 0.33", "W 0.00 2.16 0.33", "W -1.87 -1.08 0.33", "S 2.03 1.17 1.78", "S 0.00 -2.34 1.78", "S -2.03 1.17 1.78", "S 1.66 0.96 -1.18", "S 0.00 -1.92 -1.18", "S -1.66 0.96 -1.18"], "next_states_found": [{"higher_by_eV": {"HSE06": 1.03}, "net_spin_μB": 0, "structure": "One W lies 0.97 Å sideways from a site of W, with 7 S at 2.17, 2.43 (×4) and 3.19 (×2) Å and 4 W at 2.75 (×2) and 3.50 (×2) Å. From it, that site's other neighbours are 2 S at 4.04 Å. One S lies 1.19 Å sideways from a site of W, with 3 W at 2.17 and 2.41 (×2) Å and 2 S at 2.35 Å."}]}, {"charge": -1, "method": "HSE06", "net_spin_μB": 1, "structure": "One S lies in the sheet's middle plane, in a hollow, with 3 W at 2.15 and 2.39 (×2) Å and 2 S at 2.37 Å. Of the host's atoms, these have drawn together: W–W from 3.29 to 2.82 Å (×2). Of the host's atoms, these have drawn apart: S–W from 2.43 to 4.04 Å (×2).", "largest_moments_μB": ["W 0.33", "W 0.32", "W 0.19"], "Bader_charges_e": ["S -0.54"], "one_electron_levels_in_the_gap_eV": {"HSE06": ["0.04: up, filled, 69% on W, 31% on S", "0.23: up, filled, 54% on W, 46% on S", "0.04: down, filled, 61% on S, 39% on W", "0.10: down, filled, 68% on W, 32% on S", "1.06: down, empty, 62% on W, 38% on S"], "r²SCAN+rVV10 with spin–orbit coupling": ["0.02: filled", "0.05: filled", "0.12 (×2): filled", "0.26: filled", "0.63: empty"]}, "charge_correction_eV": 0.69, "nearest_atoms": ["S 0.00 0.00 0.00", "W -1.86 1.07 0.00", "S 1.23 -0.71 -1.89", "S 1.23 -0.71 1.89", "W 0.82 -2.24 0.00", "W 2.35 0.41 0.00", "S -1.24 2.80 -1.57", "S -3.05 -0.32 -1.57", "S -3.05 -0.32 1.57", "S -1.24 2.80 1.57", "S 2.08 2.45 -1.46", "S -1.08 -3.02 1.46", "S -1.08 -3.02 -1.46", "S 2.08 2.45 1.46", "W -2.89 -2.16 0.00", "W 0.42 3.58 0.00"], "next_states_found": [{"higher_by_eV": {"HSE06": 0.35}, "net_spin_μB": 3, "structure": "One W lies 1.15 Å sideways from a site of W, with 7 S at 2.33, 2.43 (×4), 2.94 and 2.96 Å and 4 W at 2.65 (×2) and 3.63 (×2) Å. From it, that site's other neighbours are 2 S at 4.10 Å. One S lies 1.18 Å sideways from a site of W, with 2 S at 2.29 Å and 3 W at 2.33 and 2.41 (×2) Å."}]}, {"charge": -2, "method": "HSE06", "net_spin_μB": 0, "structure": "One S lies 0.39 Å outwards and 0.92 Å sideways from a site of S, with 1 S at 2.41 Å and 2 W at 2.47 Å. From it, that site's other neighbours are 1 W at 4.07 Å. One S lies 0.39 Å outwards and 0.91 Å sideways from a site of S, with 1 S at 2.41 Å and 2 W at 2.47 Å. From it, that site's other neighbours are 1 W at 4.07 Å. One S lies 1.52 Å inwards and 0.55 Å sideways from a site of S, with 3 W at 2.13 and 2.38 (×2) Å and 2 S at 2.41 Å. Those two sites are 3.04 Å apart, one above the other. Of the host's atoms, these have drawn together: W–W from 3.29 to 2.85 Å (×2).", "Bader_charges_e": ["S -0.57", "S -0.57", "S -0.57"], "one_electron_levels_in_the_gap_eV": {"HSE06": ["0.18: filled, 64% on S, 36% on W", "0.27: filled, 70% on W, 30% on S", "0.52: filled, 59% on W, 41% on S"], "r²SCAN+rVV10 with spin–orbit coupling": ["0.22 (×2): filled", "0.29 (×2): filled", "0.52 (×2): filled"]}, "charge_correction_eV": 2.82, "nearest_atoms": ["S 0.42 -0.25 1.91", "S 0.42 -0.24 -1.91", "S -0.84 0.49 0.00", "W -2.69 1.55 0.00", "W 1.50 0.88 0.00", "W -0.02 -1.74 0.00", "S 1.52 -2.81 1.51", "S 3.20 0.08 1.51", "S 1.52 -2.81 -1.51", "S 3.20 0.08 -1.51", "S 1.19 2.92 1.45", "S 1.19 2.92 -1.45", "S -1.93 -2.49 1.45", "S -1.93 -2.49 -1.45", "S -2.16 3.28 -1.58", "S -2.16 3.28 1.58", "S -3.92 0.23 -1.58", "S -3.92 0.23 1.58", "W -0.52 4.05 0.00", "W -3.77 -1.57 0.00", "W 3.16 -1.83 0.00"]}], "lowest_neutral_shapes_of_the_search": [{"method": "r²SCAN+rVV10, roughly, in the small cell", "above_the_lowest_eV": 0.0, "net_spin_μB": 0, "structure": "One S lies 0.92 Å from the sheet's middle plane, in a hollow, with 3 W at 2.30 Å and 3 S at 2.43 Å."}, {"method": "r²SCAN+rVV10, roughly, in the small cell", "above_the_lowest_eV": 0.79, "net_spin_μB": 0, "structure": "One W lies 1.39 Å sideways from a site of W, with 7 S at 2.44 (×4), 2.50 and 2.65 (×2) Å and 4 W at 2.55 (×2) and 3.69 (×2) Å. From it, that site's other neighbours are 2 S at 4.16 and 4.22 Å. One S lies 1.10 Å sideways from a site of W, with 2 S at 2.22 and 2.30 Å and 3 W at 2.42 (×2) and 2.50 Å."}, {"method": "r²SCAN+rVV10, roughly, in the small cell", "above_the_lowest_eV": 0.96, "net_spin_μB": 0, "structure": "One S lies in the sheet's middle plane, in a hollow, with 3 W at 2.15, 2.39 and 2.44 Å and 2 S at 2.35 Å. Of the host's atoms, these have drawn together: W–W from 3.30 to 2.72 Å (×2). Of the host's atoms, these have drawn apart: S–W from 2.44 to 4.01 Å (×2)."}, {"method": "r²SCAN+rVV10, roughly, in the small cell", "above_the_lowest_eV": 1.35, "net_spin_μB": 0, "structure": "One W lies 1.26 Å along the normal from a site of W, with 4 S at 2.07 and 2.28 (×3) Å and 6 W at 3.63 Å. From it, that site's other neighbours are 3 S at 3.64 Å. One S lies 0.80 Å along the normal from a site of W, with 1 W at 2.07 Å and 3 S at 2.38 (×2) and 2.41 Å."}], "the_same_neutral_atoms_as_another_defect": {"lower_by_eV": {"HSE06": 3.56, "r²SCAN+rVV10": 3.53}, "method": "HSE06", "net_spin_μB": 0, "structure": "One S lies 1.88 Å beyond the sheet's outer plane of atoms, in line with a site of S along the normal, with 1 S at 1.93 Å."}, "run_times": ["r²SCAN+rVV10 single point in our DFT code (48 atoms): 14 s on 4 vCPUs (AMD EPYC).", "r²SCAN+rVV10 rough relaxations of the search, up to eight in turn, in our DFT code, 21 runs (49 atoms): 23 to 1,175 s each on 4 vCPUs (AMD EPYC, Intel Xeon).", "relaxations with a learned potential, and not DFT (49 atoms): 11 s on one shared H100.", "relaxations with the learned potential PET-MAD, and not DFT (49 atoms): 154 s on 16 vCPUs (AMD EPYC).", "r²SCAN+rVV10 single point in our DFT code, 7 runs (108 to 109 atoms): 31 to 158 s each on 16 vCPUs (AMD EPYC, Intel Xeon).", "r²SCAN+rVV10 relaxation in our DFT code, 11 runs (109 atoms): 40 to 345 s each on 16 vCPUs (AMD EPYC, AMD EPYC 9755, Intel Xeon).", "HSE06 single point in our DFT code (108 atoms): 100 s on 16 vCPUs (AMD EPYC).", "HSE06 relaxation in our DFT code, 15 runs (109 atoms): 11 to 35 s each on one H100.", "r²SCAN+rVV10 search for a lower electronic state in our DFT code, 6 runs (109 atoms): 158 to 962 s each on 16 vCPUs (AMD EPYC, Intel Xeon).", "HSE06 search for a lower electronic state in our DFT code, 6 runs (109 atoms): 26 to 55 s each on one H100.", "screened hybrid single point in our DFT code (108 atoms): 735 s on 16 vCPUs (AMD EPYC).", "screened hybrid single point with a search for a lower electronic state in our DFT code, 5 runs (109 atoms): 30 to 80 s each on one H100.", "rev-vdW-DF2 single point in our DFT code (108 atoms): 43 s on 16 vCPUs (Intel Xeon).", "rev-vdW-DF2 relaxation with a search for a lower electronic state in our DFT code, 5 runs (109 atoms): 110 to 206 s each on 16 vCPUs (Intel Xeon).", "r²SCAN+rVV10 spin–orbit single point in our DFT code (108 atoms): 14 s on one H100.", "r²SCAN+rVV10 spin–orbit single point with a search for a lower electronic state in our DFT code, 5 runs (109 atoms): 16 to 41 s each on one H100."]}